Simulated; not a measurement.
{"formula": "ZnGaF5", "space_group": "Immm", "property": "elastic stiffness", "method": {"name": "r²SCAN, from the stresses under small strains with the atoms relaxed, at 0 K", "program": "dft", "known_error": "In our tests of r²SCAN on semiconductors and insulators without moments, the bulk modulus was typically 6% from the measured one (167 crystals), and the shear modulus 4%, mostly too high (57)."}, "notes": ["The remaining notes are on the crystal's structure and ground state.", "The gap of a halide in r²SCAN is typically 25 to 35% too narrow, by our tests."], "caution": "Some of these results are doubtful; see the notes after them.", "values": {"bulk_modulus_GPa": null, "shear_modulus_GPa": null, "young_modulus_GPa": null, "poisson_ratio": null, "elastically_stable": null, "elastic_constants_GPa": null, "density_g_per_cm3": 4.4}, "structure": {"cell": {"a": 3.691, "b": 6.256, "c": 7.526}, "sites": [["Zn", "2a", 0, 0, 0], ["Ga", "2c", 0.5, 0.5, 0], ["F", "2d", 0.5, 0, 0.5], ["F", "4h", 0, 0.3013, 0.5], ["F", "4i", 0, 0, 0.2497]], "relaxed_in": "r²SCAN", "starting_structure": "a calculated one from the Alexandria database"}, "ground_state": {"method": "r²SCAN", "program": "dft", "energy_above_hull_meV_per_atom": 60, "magnetic_order": "none"}, "notes_on_the_results": {"notes": ["A strain of about 1% moves atoms by up to 0.20 Å, too far for the stresses to be taken as linear in it, so there are no reliable elastic constants. The crystal is very soft along that motion, or unstable. Atoms of the site F3, counting that element's sites in the structure's order, move furthest, one of them roughly along b, under the strain ε₁ = −1%, ε₄ = −1.5% (x along a and y in the plane of a and b).", "A linear fit to the stresses all the same gives, in GPa, C₁₁ = 233, C₁₂ = 52.6, C₁₃ = 29.9, C₂₂ = 161, C₂₃ = 33.4, C₃₃ = 350, C₄₄ = −10.4, C₅₅ = 31.2, C₆₆ = 12.5 (atoms relaxed under strains of about 1%, x along a and y in the plane of a and b). By those the crystal would be mechanically unstable, but such a fit can't show that it is. These numbers may be far off, and don't count as results."]}, "run_times": {"this_property": ["r²SCAN relaxation in a fixed cell for the elastic constants, 6 runs (7 atoms, 256 k-points): from 5 s (4 steps) to 8 s (7 steps) on 16 vCPUs (AMD EPYC), summing to 38 s."]}}